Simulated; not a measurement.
{"formula": "YZn", "space_group": "Pm-3m", "property": "phonon-limited electrical resistivity", "method": {"name": "Harmonic phonons and their coupling to the electrons by linear response in r²SCAN, without spin–orbit coupling, and then the Boltzmann equation, whose result our own script scales to the converged plasma energy", "program": "dft", "known_error": "In our tests it gave 0.35 to 1.6 times the measured resistivities of 37 compounds, and typically 0.85 times."}, "notes": ["The mesh of phonons stands for a supercell 15 Å wide. The electrons' smearing of 0.4 eV, with which the phonons were calculated, can hide a weak charge-density wave. For the sums over the Fermi surface, the phonons and their coupling were interpolated onto a much denser mesh.", "The wire is a square one along an edge of the cubic cell, whose walls scatter every electron diffusely. Wires in other directions may differ: in our two tests on cubic metals, they gave up to 7% more in NiAl, and about twice as much in ReO₃.", "Spin fluctuations are left out, and if they are strong here they would add to the resistivity.", "In our tests on 20 superconductors, λ in r²SCAN was typically 1.5 times the value inferred from experiment."], "caution": "Some of these results are doubtful; see the notes after them.", "values": {"resistivity_300K_microohm_cm": 39, "resistivity_rise_300K_percent_per_K": 0.35, "resistivity_77K_microohm_cm": 7.2, "resistivity_of_8nm_wire_along_best_of_three_axes_300K_microohm_cm": 52, "current_weighted_mean_free_path_300K_nm": 3.1, "drude_lifetime_300K_fs": 6.2, "electronic_thermal_conductivity_by_wiedemann_franz_300K_W_per_m_K": 19, "plasma_energy_eV": 4.5, "root_mean_square_fermi_speed_1e6_m_per_s": 0.44, "states_of_both_spins_at_fermi_level_per_eV_per_atom": 0.92, "electron_phonon_coupling_lambda": 0.54, "transport_electron_phonon_coupling": 0.69, "phonon_energy_below_which_half_of_the_transport_coupling_lies_meV": 14, "phonon_energy_below_which_half_of_the_resistivity_at_77K_lies_meV": 11}, "measured": ["Measured: resistivity 30 μΩ cm (β' (ordered beta-brass type), single crystal, 298 K, approximate value)."], "structure": {"cell": {"a": 3.566}, "sites": [["Y", "1a", 0, 0, 0], ["Zn", "1b", 0.5, 0.5, 0.5]], "relaxed_in": "r²SCAN", "starting_structure": "a measured one from the Crystallography Open Database"}, "ground_state": {"method": "r²SCAN", "program": "dft", "energy_above_hull_meV_per_atom": 0, "magnetic_order": "none"}, "notes_on_the_results": {"notes": ["In μΩ cm, the resistivity is 1207 times the transport coupling, λ_tr, over the square of the plasma energy in eV, times 0.97 for how fully 300 K excites the phonons, and times 0.98 for the rest: the current favours the states that scatter least, and the bands change within kT of the Fermi level. The rise with temperature and the value at 77 K are by Ziman's formula, which at 77 K lay 10 to 80% above the full Boltzmann equation in our tests.", "The mean free path isn't scaled to the converged plasma energy, and its convergence with the mesh for the Fermi surface wasn't checked. With an eighth of the points on the mesh for the Fermi surface, the resistivity comes out 3% lower, and the wire's differs by 2%. The full mesh's density of states is within 3% of the converged one. The phonons' own mesh wasn't refined. At q = (0.5, 0, 0) and q = (0.5, 0.5, 0) in the reciprocal axes of the cell that is given, where a distortion would double the primitive cell, the phonons are merely interpolated, so an instability there could be missed."]}, "run_times": {"this_property": ["r²SCAN single point (2 atoms, 256 k-points): 5 s on 4 vCPUs (AMD EPYC).", "r²SCAN relaxation, 2 runs (2 atoms, 2 steps): 8 s (2,048 k-points) and 9 s (4,394 k-points) on 4 vCPUs (AMD EPYC).", "r²SCAN DFPT electron–phonon coupling with its ground state, Boltzmann resistivity and Eliashberg equations (2 atoms, 1,458 k-points, 54-point q-mesh, 27,648-point fine k- and q-mesh): 3.2 min on 16 vCPUs (AMD EPYC).", "Together these used 53 vCPU-minutes."]}}